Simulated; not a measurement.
{"series": "Core levels after adsorption of oxidants on amorphous HfO₂ with 6.7 F per nm²", "what_changes": "the oxidant", "about": "These values are gathered from the members' own records, and the series may have further members that aren't given here. A pair of members is compared in the methods that have both. The methods disagree on it if two put it in opposite orders, each by more than any stated margin, and it's otherwise too close to tell if one is within that margin. Signs are counted likewise. A percentage is null where the mean size is within the margin. Agreement between methods doesn't show that they're right.", "quantities": [{"quantity": "O 1s binding energy from the clean face's vacuum level, in eV", "methods_and_checks": ["Plane-wave PAW DFT in VASP 6.6.1, as the difference of total energies with and without a core hole, corrected on a surface for the hole's periodic images. Each functional takes the same structure, which r²SCAN+rVV10 in our DFT code relaxed, mostly from a learned potential's proposal. Each element's binding energies are tied to one measured line, so the functionals' agreement on their size shows little, and it's their changes between members that test them. The runs have a frozen core, and on our test molecules r²SCAN's 2p shifts of Al, Si, P and S were on average 6 to 7% larger than all-electron PySCF's, by up to 0.6 eV, and some metals' were off by as large a share or more. A small shift whose initial- and final-state parts nearly cancel can be off by a larger one. A member with unlike atoms of an element gives the sort that its note names. Unless the quantity names an element, that atom can be of another element from one member to the next, as the one that binds comes first. Outside metals each face has its own zero, its vacuum level, so a change of binding energy between faces includes that of their potentials, and spectra wouldn't show it as it stands. Members can differ in their site and coverage, and their own records have the known errors."], "members": [{"member": "H2O", "note": "1s of O in H2O, bonded to 2 H, and to Hf of the surface; its sort is unchecked against measurements", "r²SCAN": 540.09, "HSE06": 540.12, "PBEsol": 539.97}, {"member": "H2O2", "note": "1s of O in H2O2, bonded to H and O, and to Hf of the surface; its own record has a doubt; its sort is unchecked against measurements. Its energy was slow to settle, probably as electrons drifted into a level that the hole pulls down, so every functional's value may include some or all of that transfer. Its values, but for PBEsol's, are from a second start, which stops sooner, with less transfer of electrons, and where a transfer is real the first may be the better.", "HSE06": 540.92, "PBEsol": 540.58}, {"member": "N2O", "note": "1s of O in N2O, bonded to N, and to Hf of the surface; its sort is unchecked against measurements", "r²SCAN": 541.74, "HSE06": 541.68, "PBEsol": 541.66}, {"member": "CO2", "note": "1s of O in CO2, bonded to C, and to Hf of the surface; its sort is unchecked against measurements", "r²SCAN": 541.35, "HSE06": 541.36, "PBEsol": 541.22}]}, {"quantity": "shift of the named atom's line from the free molecule's, in eV", "methods_and_checks": ["Plane-wave PAW DFT in VASP 6.6.1, as the difference of total energies with and without a core hole, corrected on a surface for the hole's periodic images. Each functional takes the same structure, which r²SCAN+rVV10 in our DFT code relaxed, mostly from a learned potential's proposal. Each element's binding energies are tied to one measured line, so the functionals' agreement on their size shows little, and it's their changes between members that test them. The runs have a frozen core, and on our test molecules r²SCAN's 2p shifts of Al, Si, P and S were on average 6 to 7% larger than all-electron PySCF's, by up to 0.6 eV, and some metals' were off by as large a share or more. A small shift whose initial- and final-state parts nearly cancel can be off by a larger one. A member with unlike atoms of an element gives the sort that its note names. Unless the quantity names an element, that atom can be of another element from one member to the next, as the one that binds comes first. Outside metals each face has its own zero, its vacuum level, so a change of binding energy between faces includes that of their potentials, and spectra wouldn't show it as it stands. Members can differ in their site and coverage, and their own records have the known errors."], "members": [{"member": "H2O", "note": "1s of O in H2O, bonded to 2 H, and to Hf of the surface; counted from free H2O's O bonded to 2 H; its sort is unchecked against measurements", "r²SCAN": 0.19, "HSE06": 0.22, "PBEsol": 0.07}, {"member": "H2O2", "note": "1s of O in H2O2, bonded to H and O, and to Hf of the surface; counted from free H2O2's O bonded to H and O; its own record has a doubt; its sort is unchecked against measurements. Its energy was slow to settle, probably as electrons drifted into a level that the hole pulls down, so every functional's value may include some or all of that transfer. Its values, but for PBEsol's, are from a second start, which stops sooner, with less transfer of electrons, and where a transfer is real the first may be the better.", "HSE06": 0.03, "PBEsol": -0.39}, {"member": "N2O", "note": "1s of O in N2O, bonded to N, and to Hf of the surface; counted from free N2O's O bonded to N; its sort is unchecked against measurements", "r²SCAN": -0.06, "HSE06": 0.0, "PBEsol": -0.16}, {"member": "CO2", "note": "1s of O in CO2, bonded to C, and to Hf of the surface; counted from free CO2's O bonded to C; its sort is unchecked against measurements", "r²SCAN": -0.09, "HSE06": -0.07, "PBEsol": -0.2}]}, {"quantity": "shift from the substrate's own line, of a surface atom that the species has changed, in eV", "methods_and_checks": ["Plane-wave PAW DFT in VASP 6.6.1, as the difference of total energies with and without a core hole, corrected on a surface for the hole's periodic images. Each functional takes the same structure, which r²SCAN+rVV10 in our DFT code relaxed, mostly from a learned potential's proposal. Each element's binding energies are tied to one measured line, so the functionals' agreement on their size shows little, and it's their changes between members that test them. The runs have a frozen core, and on our test molecules r²SCAN's 2p shifts of Al, Si, P and S were on average 6 to 7% larger than all-electron PySCF's, by up to 0.6 eV, and some metals' were off by as large a share or more. A small shift whose initial- and final-state parts nearly cancel can be off by a larger one. A member with unlike atoms of an element gives the sort that its note names. Unless the quantity names an element, that atom can be of another element from one member to the next, as the one that binds comes first. Outside metals each face has its own zero, its vacuum level, so a change of binding energy between faces includes that of their potentials, and spectra wouldn't show it as it stands. Members can differ in their site and coverage, and their own records have the known errors."], "members": [{"member": "H2O", "note": "4f7/2 of surface Hf bonded to 3 O and 3 F, and to O of the species; its sort is unchecked against measurements", "r²SCAN": 0.72, "HSE06": 0.75, "PBEsol": 0.67}, {"member": "H2O2", "note": "4f7/2 of surface Hf bonded to 4 O and 2 F, and to O of the species; its sort is unchecked against measurements", "r²SCAN": 0.83, "HSE06": 0.86, "PBEsol": 0.77}, {"member": "N2O", "note": "4f7/2 of surface Hf bonded to 3 O and 4 F, and to O of the species; its sort is unchecked against measurements", "r²SCAN": 0.94, "HSE06": 0.97, "PBEsol": 0.88}, {"member": "CO2", "note": "4f7/2 of surface Hf bonded to 3 O and 3 F, and to O of the species; its sort is unchecked against measurements", "r²SCAN": 0.86, "HSE06": 0.9, "PBEsol": 0.81}], "agreement": {"margin": 0.1, "all methods": {"on_each_member's_sign": {"agree": 4, "disagree": 0}, "on_each_pair's_order": {"agree": 3, "disagree": 0, "too_close_to_tell": 3}}, "HSE06 against r²SCAN": {"on_each_member's_sign": {"agree": 4, "disagree": 0}, "on_each_pair's_order": {"agree": 4, "disagree": 0, "too_close_to_tell": 2}, "mean_difference": 0.0325, "mean_absolute_difference_as_percent_of_the_mean_size": 3.9, "mean_absolute_difference_in_changes_between_members_as_percent_of_their_mean_size": 4.3}, "PBEsol against r²SCAN": {"on_each_member's_sign": {"agree": 4, "disagree": 0}, "on_each_pair's_order": {"agree": 3, "disagree": 0, "too_close_to_tell": 3}, "mean_difference": -0.055, "mean_absolute_difference_as_percent_of_the_mean_size": 6.6, "mean_absolute_difference_in_changes_between_members_as_percent_of_their_mean_size": 5.8}}}]}